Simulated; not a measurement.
{"formula": "PbTiO3", "space_group": "P4mm", "property": "a dopant's or impurity's charge states, levels and formation energy", "of": {"defect": "Si on O's site", "site": ["O", "1b", 0.5, 0.5, 0.8398]}, "series": ["Guests on O's site in PbTiO3 (P4mm)", "Si on O's site in different crystals"], "results": {"r²SCAN": {"method": {"name": "r²SCAN supercell at one k-point, searched from several starting structures in PBEsol, corrected for its size, and set against HSE06's band edges, with the energies of the states that are stable or nearly so from a larger supercell of 115 atoms", "program": "VASP 6.6.1 for the supercells and the alignment of the band edges, and our DFT code for the host's permittivities, gap in HSE06 and competing phases, with our own scripts for the search, the relaxations and the size correction", "known_error": "As it's run here, against 16 measured levels of s and p elements on a site (12 in Si or Ge), this method was 0.09 eV off on average, or 7% of the gap (34% at worst), where guessing mid-gap is 31% off. That passed our mark. It gave no value for 2 more. The tests of the method as it's run here weren't blind: the calculation, and our rules for which values count, were refined after results on those cases had been seen, though nothing was fitted to them. Formation energies were checked only for 8 interstitial 3d metals in Si, and were 0.43 eV (16%) from measured ones on average, and mostly too low.", "formation_energies": "They are VASP's, all lowered by 0.28 eV, which is our DFT code's difference from it on single points at a charge of +6, each with its own elements. That is because VASP's PAW files here are lighter."}, "values": {"host_band_gap_in_HSE06_eV": 3.06, "stable_charges": [6, 2, -2], "further_charges_may_be_stable": true, "transition_levels": [{"charges": "+6/+2", "above_valence_band_eV": 2.34, "below_conduction_band_eV": 0.71}, {"charges": "+2/-2", "above_valence_band_eV": 2.36, "below_conduction_band_eV": 0.7}], "formation_energy_with_fermi_level_at_valence_band_top_eV": {"+6": -5.48, "+4": -0.28, "+3": 1.82, "+2": 3.89, "0": 9.05, "-1": 11.21, "-2": 13.33}, "formation_energy_with_fermi_level_in_mid_gap_eV": 3.69, "growth_for_these_energies": {"favours_the_defect": "most", "chemical_potentials_from_elements_at_0_K_eV": {"Si": -3.77, "O": -2.69}, "in_equilibrium_with": ["elemental Pb", "solid PbSiO₃ from the Materials Project", "solid PbTi₃O₇ from the Materials Project"]}, "capture_of_a_carrier": {"charge_before": 2, "captures": "hole", "zero_phonon_line_eV": 2.07, "relaxation_energy_eV": 0.57, "mean_phonon_energy_meV": 64, "huang_rhys_factor": 8.8, "classical_barrier_to_nonradiative_capture_eV": 1.0, "emission_width_at_300_K_eV": 0.49}}, "bader_charges": {"method": "Bader's partition of r²SCAN's density in our DFT code, on VASP's structures and spins, in units of e. They are usually much smaller than formal charges.", "by_the_cell's_charge": {"+6": {"guest": 3.14, "atom_that_it_replaces": -1.18, "nearest_neighbours": [{"element": "O", "count": 4, "mean_charge": -1.47, "in_the_perfect_crystal": -1.27}]}, "+2": {"guest": 1.15, "atom_that_it_replaces": -1.18, "nearest_neighbours": [{"element": "O", "count": 2, "mean_charge": -1.47, "in_the_perfect_crystal": -1.27}]}, "−2": {"guest": -0.93, "atom_that_it_replaces": -1.18, "nearest_neighbours": [{"element": "Pb", "count": 4, "mean_charge": 1.18, "in_the_perfect_crystal": 1.43}, {"element": "Ti", "count": 2, "mean_charge": 2.09, "in_the_perfect_crystal": 2.28}]}}}, "second_code": {"method": "Our DFT code repeated the stable states in r²SCAN as single points on VASP's structures and spins, with its own PAW files and its own energies of the elements. It then searched each for a lower electronic state, with the spin free and the atoms held. The structures, the band edges, any change in a larger supercell and any hydrogen-like estimate are taken from the first calculation, so those aren't checked.", "formation_energy_from_the_elements_in_mid_gap": {"VASP_eV": 2.9, "dft_eV": 2.62, "difference_as_percent": -9.8}, "search_by_charge": {"+6": "It found no state more than 0.05 eV lower.", "+2": "It found no state more than 0.05 eV lower.", "−2": "It found no state more than 0.05 eV lower."}}}, "HSE06": {"method": {"name": "HSE06 supercell at one k-point, with the atoms relaxed from where r²SCAN left them after a search in PBEsol, and corrected for its size, with r²SCAN's changes of energy in a larger supercell of 115 atoms", "program": "Our DFT code, after the semilocal runs in VASP 6.6.1, with our own scripts for the search, the relaxations and the size correction", "known_error": "As it's run here, against 18 measured levels of s and p elements on a site (13 in Si or Ge), this method was 0.08 eV off on average, or 9% of the gap (36% at worst), and mostly too high, where guessing mid-gap is 32% off. That passed our mark. The tests of the method as it's run here weren't blind: the calculation, and our rules for which values count, were refined after results on those cases had been seen, though nothing was fitted to them."}, "values": {"host_band_gap_eV": 3.12, "stable_charges": null, "transition_levels": [{"charges": "+6/-2", "above_valence_band_eV": null, "below_conduction_band_eV": null}]}}, "DD-RSH-CAM": {"method": {"name": "DD-RSH-CAM supercell at one k-point, with the atoms relaxed from where r²SCAN left them after a search in PBEsol, and corrected for its size, with r²SCAN's changes of energy in a larger supercell of 115 atoms", "program": "Our DFT code, after the semilocal runs in VASP 6.6.1, with our own scripts for the search, the relaxations and the size correction", "known_error": "As it's run here, against 16 measured levels of s and p elements on a site (13 in Si or Ge), this method was 0.10 eV off on average, or 10% of the gap (42% at worst), and mostly too high, where guessing mid-gap is 31% off. That passed our mark. It gave no value for 2 more. The tests of the method as it's run here weren't blind: the calculation, and our rules for which values count, were refined after results on those cases had been seen, though nothing was fitted to them."}, "values": {"host_band_gap_eV": 3.86, "stable_charges": null, "transition_levels": [{"charges": "+6/-2", "above_valence_band_eV": null, "below_conduction_band_eV": null}]}}}, "formation_energy_from_the_elements_in_mid_gap": {"about": "The guest comes from its element at 0 K, and any atom that it replaces returns to its own, so no compound limits their chemical potentials. The Fermi level is in the middle of HSE06's gap, and each method has its own lowest charge there. The elements have r²SCAN's structures and magnetic orders in each method, but for weak moments and moves worth under 0.05 eV, and any change that r²SCAN found in a larger supercell is added in each. Unless it's noted otherwise, the r²SCAN and rev-vdW-DF2 values are VASP's, shifted by our DFT code's difference from it on single points in r²SCAN. The HSE06 value comes from the same code and supercells as its levels, with no dispersion forces. The rev-vdW-DF2 value comes from single points in VASP on r²SCAN's structures and spins, at each charge within 0.5 eV of the lowest in r²SCAN. HSE06's and rev-vdW-DF2's formation energies haven't been checked against measurements. The shift of VASP's values is 0.28 eV downwards.", "r²SCAN": {"program": "VASP, shifted towards our DFT code", "charge": 6, "energy_eV": 2.62}, "HSE06": {"program": "our DFT code", "charge": 6, "energy_eV": 2.0, "by_charge_with_fermi_level_at_valence_band_top_eV": {"+6": -7.35}}, "rev-vdW-DF2": {"program": "VASP, shifted towards our DFT code", "charge": 6, "energy_eV": 3.18}, "agreement": {"on_the_sign": "they agree", "spread_eV": 1.18, "spread_as_percent_of_the_mean_size": 45}}, "explaining_quantities": {"about": "These are for the first supercell, and the charges that came out stable, except those whose energy is only an estimate. Each functional relaxes from the last one's structure, and stops once it's predicted to gain under 8 meV more (16 in r²SCAN, after its first step), so distances may be a few hundredths of an Å off its own minimum, or still the last one's. One k-point can split bonds that should be equal, by as much as 6% for a soft centre in a narrow gap, and so a splitting of that size doesn't show a real distortion. A guest's move off its site may be false too. Orbitals are Kohn–Sham ones at the supercell's one k-point, which misses the band edges, and count from that functional's own valence-band top with no correction for the cell's charge, so they aren't transition levels. The nearest atoms needn't all be bonded.", "host_band_edges_on_r²SCAN's_structure_with_the_mean_potentials_aligned": {"r²SCAN": {"valence_band_top_eV": 0.0, "conduction_band_bottom_eV": 2.14}, "HSE06": {"valence_band_top_eV": -0.37, "conduction_band_bottom_eV": 2.69}}, "host_static_permittivity_in_r²SCAN_principal_values": [16.8, 52.2, 52.2], "r²SCAN": {"moments_and_shares": "within VASP's atomic spheres", "nearest_atoms_of_the_replaced_atom_Å": {"Ti": [1.76]}, "by_charge": {"+6": {"nearest_atoms_Å": {"O": [1.69, 1.69]}, "guest_off_its_site_Å": 3.51, "largest_move_of_a_host_atom_Å": 1.27, "the_cell's_moment_μB": 0, "highest_filled_orbital": {"eV": -0.61, "percent_on_the_guest": 0}, "lowest_empty_orbital": {"eV": 2.11, "percent_on_the_guest": 0}}, "+2": {"nearest_atoms_Å": {"O": [1.73, 1.74]}, "guest_off_its_site_Å": 1.32, "largest_move_of_a_host_atom_Å": 1.0, "the_cell's_moment_μB": 0, "highest_filled_orbital": {"eV": 1.62, "percent_on_the_guest": 15}, "lowest_empty_orbital": {"eV": 2.18, "percent_on_the_guest": 0}}, "-2": {"nearest_atoms_Å": {"Ti": [2.32, 2.68], "Pb": [2.72, 2.73, 2.73, 2.73]}, "guest_off_its_site_Å": 0.14, "largest_move_of_a_host_atom_Å": 0.42, "the_cell's_moment_μB": 0, "highest_filled_orbital": {"eV": 1.41, "percent_on_the_guest": 20}, "lowest_empty_orbital": {"eV": 2.16, "percent_on_the_guest": 0}}}}, "HSE06": {"moments_and_shares": "Hirshfeld's and Voronoi's, in our DFT code", "nearest_atoms_of_the_replaced_atom_Å": {"Ti": [1.72]}, "by_charge": {"+6": {"is_settled": false, "nearest_atoms_Å": {"O": [1.69, 1.69]}, "guest_off_its_site_Å": 3.56, "largest_move_of_a_host_atom_Å": 1.32, "the_cell's_moment_μB": 0, "highest_filled_orbital": {"eV": -0.63, "percent_on_the_guest": 0}, "lowest_empty_orbital": {"eV": 3.13, "percent_on_the_guest": 0}}, "-2": {"is_settled": false, "nearest_atoms_Å": {"Ti": [2.31, 2.7], "Pb": [2.71, 2.71, 2.72, 2.72]}, "guest_off_its_site_Å": 0.16, "largest_move_of_a_host_atom_Å": 0.43, "the_cell's_moment_μB": 0, "highest_filled_orbital": {"eV": 1.61, "percent_on_the_guest": 32}, "lowest_empty_orbital": {"eV": 3.11, "percent_on_the_guest": 0}}}}, "DD-RSH-CAM": {"moments_and_shares": "Hirshfeld's and Voronoi's, in our DFT code", "nearest_atoms_of_the_replaced_atom_Å": {"Ti": [1.71]}, "by_charge": {"+6": {"is_settled": false, "guest_off_its_site_Å": 3.59, "largest_move_of_a_host_atom_Å": 1.34, "the_cell's_moment_μB": 0, "highest_filled_orbital": {"eV": -0.61, "percent_on_the_guest": 0}, "lowest_empty_orbital": {"eV": 3.87, "percent_on_the_guest": 0}}, "-2": {"is_settled": false, "nearest_atoms_Å": {"Ti": [2.33, 2.73], "Pb": [2.71, 2.71, 2.71, 2.71]}, "guest_off_its_site_Å": 0.13, "largest_move_of_a_host_atom_Å": 0.49, "the_cell's_moment_μB": 0, "highest_filled_orbital": {"eV": 1.71, "percent_on_the_guest": 32}, "lowest_empty_orbital": {"eV": 3.84, "percent_on_the_guest": 0}}}}}, "structure": {"host": {"relaxed_in": "r²SCAN", "relaxed_by": "our DFT code", "cell": {"a": 3.842, "c": 4.483}, "sites": [["Pb", "1a", 0, 0, 0], ["Ti", "1b", 0.5, 0.5, 0.4515], ["O", "1b", 0.5, 0.5, 0.8398], ["O", "2c", 0.5, 0, 0.3487]], "starting_structure": "a measured one from the Crystallography Open Database"}, "defect_in_r²SCAN": {"supercell_vectors_Å": [[7.685, -3.842, 4.483], [3.842, 7.685, -4.483], [-3.842, 7.685, 4.483]], "the_16_nearest_atoms_from_the_guest_by_charge_Å": {"+6": [["O", -0.01, -1.68, 0.11], ["O", -0.01, 1.68, 0.16], ["O", 1.69, 0.01, 0.04], ["O", -1.69, 0.01, 0.09], ["Pb", -0.04, 0.01, -2.81], ["Ti", -2.03, -1.99, 0.54], ["Ti", 2.01, 2.0, 0.58], ["Ti", 2.04, -2.01, 0.48], ["Ti", -2.04, 1.97, 0.64], ["Pb", -0.02, -0.09, 3.07], ["O", 1.94, -1.95, -2.26], ["O", 1.95, 1.95, -2.3], ["O", 2.0, -2.0, 2.24], ["O", 2.04, 1.9, 2.34], ["O", -1.97, -1.97, -2.35], ["O", -2.03, -2.04, 2.3]], "+2": [["O", 1.14, -0.62, -1.15], ["O", -0.62, 1.17, -1.14], ["Ti", -1.05, -0.99, -1.77], ["Pb", 1.36, 1.41, 1.8], ["O", -0.75, -2.75, -1.54], ["Pb", 1.16, -2.62, 1.54], ["O", -2.81, -0.7, -1.51], ["Ti", 3.12, -0.66, -0.85], ["Pb", -2.67, 1.22, 1.53], ["Ti", -0.71, 3.16, -0.88], ["O", 3.16, -0.65, 0.93], ["O", -0.7, 3.22, 0.89], ["O", 1.21, -0.62, 3.24], ["O", -0.68, 1.26, 3.21], ["Pb", 1.28, 1.34, -3.0], ["O", 3.1, 1.25, -1.31]], "-2": [["Ti", -0.01, 0.01, -2.32], ["Ti", -0.01, -0.01, 2.68], ["Pb", 1.89, -1.9, 0.49], ["Pb", 1.91, 1.88, 0.52], ["Pb", -1.91, 1.88, 0.52], ["Pb", -1.91, -1.89, 0.5], ["O", -1.95, -0.02, 2.39], ["O", 0.01, -1.96, 2.39], ["O", 0.0, 1.96, 2.4], ["O", 1.97, 0.01, 2.39], ["O", 1.95, 0.03, -2.54], ["O", 0.0, -1.94, -2.56], ["O", -1.96, 0.01, -2.55], ["O", -0.02, 1.99, -2.57], ["O", 0.0, -3.67, -0.19], ["O", -0.03, 3.69, -0.14]]}}}, "notes": {"on all the methods": ["Charges from +6 to −2 were calculated, in a supercell of 60 atoms whose images lie 9.7 Å apart. There, at one mean-value k-point, away from Γ, VASP relaxed 173 defect structures with PBEsol, and then, with r²SCAN, the best at each charge that the defect held. A relaxation stops, often at its first step in the second functional, once it is predicted to gain under 4 meV more in the first or 8 meV in the second (16 after its first step), and that gain is counted. One that runs out of steps may have up to 50 meV left. The size correction (after Kumagai and Oba) uses a static permittivity of 17 to 52 by axis. Of the structures in PBEsol, 76 began from random distortions on the reported site, at charges of +6, +4, +3, +2, 0, −1 and −2, and five of these came to no usable end. Where PBEsol left other forms near the best there, the lowest few were relaxed in r²SCAN too. Last, eleven in PBEsol began from the best structure of a nearby charge. That stage, with its finds carried to nearby charges, lowered the first supercell's own state by 2.09 eV at +6. Since the first supercell's size can decide between close structures, one more of them, at a charge of +6, was relaxed in r²SCAN in a larger one too. No clearly lower state came of that. Each of two sites of O had its own search through the charges. The numbers here are for the site O1, on which the defect costs least in PBEsol at a charge of −2.", "The levels on the other site are only for information, and are from r²SCAN's energies in the first supercell, counted from HSE06's valence-band top. On O2 it costs 0.09 eV more in mid-gap, and has (+6/+4) unsettled at 2.30 eV; (+4/+2) at 2.42 eV; (+2/0) at 2.46 eV; (0/−2) at 2.57 eV. So a lower state on another site may have been missed.", "At a charge of +6 it has moved so far that it is really an interstitial beside a vacancy.", "Only the nearest neighbours are listed, so longer bonds may be left out.", "An element's sites are numbered in the order in which the structure lists them.", "Every value leaves out spin–orbit coupling, which in r²SCAN narrows the host's gap by 0.02 eV (1%).", "The host was relaxed with its symmetry kept. On a coarser k-mesh that both codes took, VASP's gap with the supercell's PAW files differs from our DFT code's in HSE06 by −0.065 eV (−2.1%), and in DD-RSH-CAM by −0.062 eV (−1.7%). The conduction-band bottom is set by our DFT code's gap, so depths below it from VASP's cells would change by as much against VASP's own.", "DD-RSH-CAM's share of exact exchange comes from the electronic permittivity in r²SCAN, and wasn't made self-consistent. Fitted to the screening in the random-phase approximation on r²SCAN's bands, its inverse range is 1.40 Å⁻¹.", "The search can still miss a lower structure. In 91 settled defects of a random sample, twelve further random starting structures at each charge that they held lowered the least energy at some Fermi level by over 0.1 eV in 11, in r²SCAN's first supercell. The median of those falls was 0.4 eV (17% of the gap), and the largest 1.9 eV. Counting unstable charges too, 27 of 424 states fell by over 0.1 eV. This record's values include no such further random structures.", "To scale any error here, 0.1 eV is 3.3% of this crystal's gap in HSE06. The tests and other runs of ours that the methods' notes cite mostly used earlier builds of the programs."], "on r²SCAN": ["Aligned by the mean electrostatic potential, HSE06's valence-band top lies 0.37 eV below r²SCAN's, and its conduction-band bottom 0.55 eV above r²SCAN's, whose gap is 2.14 eV with the supercell's settings. Unless it is said below, a deep level stays put while those edges move, so its depth changes by that edge's shift.", "With r²SCAN, VASP also relaxed the states that are stable or nearly so in a larger supercell, of 115 atoms whose images lie 12.2 Å apart, and corrected them likewise. That changed their energies by −0.24 eV at +6, −0.04 eV at +5, −0.19 eV at +4, −0.12 eV at +3, −0.10 eV at +2, −0.03 eV at +1, −0.04 eV at 0, −0.03 eV at −1 and −0.07 eV at −2. The results include those changes, while the structures and the relaxation that follows a capture are the first cell's. Any other charge takes the change of the nearest one that was repeated. Counting from the valence-band top, the first cell alone gave (+6/+2) unsettled at 2.31 eV; (+2/−2) unsettled at 2.35 eV. A still larger cell might move the formation energy by up to as much again, either way.", "The level (+6/+2) is where those two charges cross, but the charge +5 may be stable between them, since its electron might trap itself in so polar a crystal, and no distortion that would trap it was calculated. Whatever that state's energy, the charges +6 and +4 cross 2.60 eV above the valence-band top and 0.46 eV below the conduction-band bottom. The charge of +2 may not be stable at all, since the state at a charge of +5 may lie lower. The level (+2/−2) is where those two charges cross, but the charge +1 may be stable between them, since no sure result came of the search for a distortion that traps its electron. Whatever that state's energy, the charges +2 and 0 cross 2.58 eV above the valence-band top and 0.48 eV below the conduction-band bottom. The charge of −2 may not be stable at all, since the state at a charge of +1 may lie lower.", "At a charge of −2, it has 2 Ti at 2.32 to 2.68 Å and 4 Pb at 2.73 Å, where O had 2 Ti at 1.74 to 2.74 Å and 4 Pb at 2.81 Å. At a charge of +2, it has 2 O at 1.74 Å, where O had 1 Ti at 1.74 Å (of which 1 Ti is now 2.28 Å away), and lies 1.3 Å off the site, and one Ti atom has moved 1.0 Å away from the defect's site. At a charge of +6, it has 4 O at 1.69 Å, where O had 1 Ti at 1.74 Å (of which 1 Ti is now 5.47 Å away), and lies 3.5 Å off the site, and one Pb atom has moved 1.3 Å off its site.", "At a charge of +4 it or the atoms near it can rearrange, but the best such structure that was found misses being stable by 0.51 eV where it comes nearest: it has 2 O at 1.66 Å, where O had 1 Ti at 1.74 Å (of which 1 Ti is now 2.66 Å away), and lies 2.0 Å off the site, and one Ti atom has moved 0.8 Å away from the defect's site.", "At a charge of +2 the defect can capture a hole from the valence-band top, which frees 2.07 eV. The atoms then move, by 1.6 amu^½ Å in mass-weighted distance, and give 0.57 eV to phonons, so the emission peaks at 1.50 eV. Of that relaxation, 0.27 eV is the correction for the cell's size, mostly for the ions' polarisation beyond it. The motion and its forces are only those within the cell. By the forces that set off that motion, the phonons' mean energy is 64 meV, and so the Huang–Rhys factor is 8.8. That makes the band 0.45 eV wide at half its height in the cold, and 0.49 eV at 300 K. The two states' parabolas cross 1.00 eV up, which is the classical barrier to capture without light. Any error in HSE06's gap passes into these energies. This capture is at the level (+3/+2), 2.07 eV above the valence-band top and 0.98 eV below the conduction-band bottom. That isn't among the levels above, since the state at a charge of +3 misses being stable by 0.27 eV where it comes nearest. In that state, with one unpaired electron and 52% of the atoms' spin on one Ti, it has 2 O at 1.70 Å, where O had 1 Ti at 1.74 Å (of which 1 Ti is now 2.34 Å away), and lies 1.4 Å off the site, and one Ti atom has moved 1.0 Å away from the defect's site. Stiff modes rule the phonons' mean energy, so the Huang–Rhys factor is a lower bound. In our tests of an earlier version of this method in GaN, emission peaks were 0.15 to 0.9 eV too low, or 4 to 26% of its gap.", "At a charge of +6 the correction for the cell's size is 2.3 eV. It takes the charge as a point, and hasn't been tested here at so high a charge, so what rests on that state is less sure than usual. No sure result came of the search for a distortion that traps an electron at a charge of +2, so a lower state at a charge of +1 may have been missed.", "These further numbers aren't settled. By r²SCAN's own states, at +6, +5, +4, +3, +2, +1, 0, −1 and −2, (+6/+2) lies 0.71 eV below the conduction-band bottom, (+2/−2) lies 0.70 eV below the conduction-band bottom, (+2/+1) lies 0.38 eV inside the conduction band and (+6/+5) lies 1.47 eV inside the conduction band.", "O₂ is taken as no richer than at 1000 K and 1 bar, and all else is at 0 K. With the Fermi level less than 0.91 eV above the valence-band top its energy is below zero, so it would form until it had pushed the Fermi level back.", "The size correction reaches 2.3 eV in the first supercell, so the energy at a charge of +6 is less sure. In such a compound of Pb and Ti, HSE06's gap may be too wide as well as too narrow, and the levels' depths err with it. The edges' error also passes into the formation energies of charged states, and of those with a shallow or localised carrier.", "The chemical potentials rest on energies at 0 K in r²SCAN, by our DFT code, of the elements, the host and any competing phases, each relaxed within its symmetry and searched for lower magnetic states in small cells. Those phases were picked from lists of known and predicted crystals by earlier calculations and learned potentials' estimates, so one may have been missed. Unmeasured cells that seem to be only the host with a little of the guest weren't counted."], "on HSE06": ["Our DFT code then relaxed the perfect cell and ten of the defect's structures in HSE06, on the same lattice. The perfect cell's atoms moved by up to 0.04 Å, which gained 0.22 eV, and the defect's structures were given the same moves beforehand. The valence-band top and the gap of 3.12 eV are HSE06's by our DFT code for the crystal's own cell, whose atoms were relaxed likewise, but on a k-mesh and with its symmetry kept. That widened the gap by 0.06 eV.", "At each structure's end our DFT code searched for a lower electronic state, with the net spin free. The atoms were held in that search, so it can miss a state that is lower only once they have moved. For the states that count it found none more than 0.03 eV lower.", "With r²SCAN, VASP also relaxed the states that are stable or nearly so in a larger supercell, of 115 atoms whose images lie 12.2 Å apart, and corrected them likewise. That changed their energies by −0.24 eV at +6, −0.04 eV at +5, −0.19 eV at +4, −0.12 eV at +3, −0.10 eV at +2, −0.03 eV at +1, −0.04 eV at 0, −0.03 eV at −1 and −0.07 eV at −2. HSE06 wasn't run in that cell, and its energies at those charges are given the same changes. Any other charge takes the change of the nearest one that was repeated.", "As the Fermi level rises through the gap, the defect's charge seems to go from +6 to −2. (+6/−2) isn't settled: at a charge of +5, its electron might trap itself in so polar a crystal, and no distortion that would trap it was calculated. Whatever that state's energy, the charges +6 and +4 cross 2.80 eV above the valence-band top and 0.32 eV below the conduction-band bottom. The charge of −2 may not be stable at all, since the state at a charge of +1 may lie lower.", "Counting from the valence-band top, the study from r²SCAN's energies, in HSE06's gap of 3.06 eV on r²SCAN's structure, has (+6/+2) unsettled at 2.34 eV; (+2/−2) unsettled at 2.36 eV.", "At a charge of −2, it has 2 Ti at 2.31 to 2.70 Å and 4 Pb at 2.72 Å, where O had 2 Ti at 1.70 to 2.78 Å and 4 Pb at 2.83 Å.", "At a charge of +2 it can rearrange, but the best such structure that was found misses being stable by 0.00 eV where it comes nearest: it has 2 O at 1.73 Å, where O had 1 Ti at 1.70 Å (of which 1 Ti is now 2.27 Å away), and lies 1.3 Å off the site, and one Ti atom has moved 1.0 Å away from the defect's site.", "The defect's own relaxation in HSE06 gained 0.09 eV at +6, 0.10 eV at +5, 0.07 eV at +4, 0.05 eV at +3, 0.04 eV at +2, 0.04 eV at +1, 0.03 eV at 0, 0.06 eV at −1 and 0.04 eV at −2.", "The following capture's numbers are only for information, and aren't settled, since one of its two states isn't counted as stable. At a charge of −2 the defect can capture a hole from the valence-band top, which frees 2.17 eV. The atoms then move, by 3.2 amu^½ Å in mass-weighted distance, and give 0.55 eV to phonons, so the emission peaks at 1.62 eV. Of that relaxation, 0.25 eV is the correction for the cell's size, mostly for the ions' polarisation beyond it. The motion and its forces are only those within the cell. By the forces that set off that motion, the phonons' mean energy is 42 meV, and so the Huang–Rhys factor is 13. That makes the band 0.36 eV wide at half its height in the cold, and 0.44 eV at 300 K. The two states' parabolas cross 1.2 eV up, which is the classical barrier to capture without light. Any error in HSE06's gap passes into these energies. This capture is at the level (−1/−2), 2.17 eV above the valence-band top and 0.94 eV below the conduction-band bottom. That isn't among the levels above, since the state at a charge of −1 misses being stable by 0.30 eV where it comes nearest. In that state, with one unpaired electron and 63% of the atoms' spin on one Si and two Pb, it has 2 Ti at 2.36 to 2.75 Å and 4 Pb at 2.74 to 2.82 Å, where O had 2 Ti at 1.70 to 2.78 Å and 4 Pb at 2.83 Å.", "At a charge of +6 the correction for the cell's size is 1.2 eV. It takes the charge as a point, and hasn't been tested here at so high a charge, so what rests on that state is less sure than usual. No sure result came of the search for a distortion that traps an electron at a charge of +2, so a lower state at a charge of +1 may have been missed.", "These further numbers aren't settled. By HSE06's own states, at +6, +5, +4, +3, +2, +1, 0, −1 and −2, (+6/−2) lies 0.64 eV below the conduction-band bottom, (+2/+1) lies 0.55 eV inside the conduction band and (+6/+5) lies 1.84 eV inside the conduction band.", "In such a compound of Pb and Ti, HSE06's gap may be too wide as well as too narrow, and the levels' depths err with it."], "on DD-RSH-CAM": ["Our DFT code then relaxed the perfect cell and ten of the defect's structures in DD-RSH-CAM, on the same lattice. The perfect cell's atoms moved by up to 0.05 Å, which gained 0.43 eV, and the defect's structures were given the same moves beforehand. The valence-band top and the gap of 3.86 eV are DD-RSH-CAM's by our DFT code for the crystal's own cell, whose atoms were relaxed likewise, but on a k-mesh and with its symmetry kept. That widened the gap by 0.10 eV. DD-RSH-CAM's share of exact exchange falls from 100% at short range to 17% at long range, which is the inverse of the crystal's electronic permittivity, and is half way between at 0.3 Å. Where a band edge is made of d levels whose shell isn't full, DD-RSH-CAM's gap can be far too wide: by 1 to 3 eV in the monoxides from MnO to NiO (Liu et al., 2020, J. Phys.: Condens. Matter 32, 015502). In our tests it is 0.7 eV too wide in TiO₂, whose shell is empty, and in LiCoO₂, whose cobalt has no moment, it is 6.5 eV where HSE06 gives 4.2.", "At each structure's end our DFT code searched for a lower electronic state, with the net spin free. The atoms were held in that search, so it can miss a state that is lower only once they have moved. For the states that count it found none more than 0.03 eV lower.", "With r²SCAN, VASP also relaxed the states that are stable or nearly so in a larger supercell, of 115 atoms whose images lie 12.2 Å apart, and corrected them likewise. That changed their energies by −0.24 eV at +6, −0.04 eV at +5, −0.19 eV at +4, −0.12 eV at +3, −0.10 eV at +2, −0.03 eV at +1, −0.04 eV at 0, −0.03 eV at −1 and −0.07 eV at −2. DD-RSH-CAM wasn't run in that cell, and its energies at those charges are given the same changes. Any other charge takes the change of the nearest one that was repeated.", "As the Fermi level rises through the gap, the defect's charge seems to go from +6 to −2. (+6/−2) isn't settled: at a charge of +5, its electron might trap itself in so polar a crystal, and no distortion that would trap it was calculated. Whatever that state's energy, the charges +6 and +4 cross 3.11 eV above the valence-band top and 0.75 eV below the conduction-band bottom. The charge of −2 may not be stable at all, since the state at a charge of +1 may lie lower.", "Counting from the valence-band top, the study from r²SCAN's energies, in HSE06's gap of 3.1 eV, has (+6/+2) unsettled at 2.34 eV; (+2/−2) unsettled at 2.36 eV.", "At a charge of −2, it has 2 Ti at 2.33 to 2.73 Å and 4 Pb at 2.71 Å, where O had 2 Ti at 1.69 to 2.80 Å and 4 Pb at 2.84 Å.", "At a charge of +2 it can rearrange, but the best such structure that was found misses being stable by 0.05 eV where it comes nearest: it has 2 O at 1.71 Å, where O had 1 Ti at 1.69 Å (of which 1 Ti is now 2.28 Å away), and lies 1.4 Å off the site, and one Ti atom has moved 1.0 Å away from the defect's site.", "The defect's own relaxation in DD-RSH-CAM gained 0.20 eV at +6, 0.19 eV at +5, 0.13 eV at +4, 0.11 eV at +3, 0.09 eV at +2, 0.07 eV at +1, 0.05 eV at 0, 0.09 eV at −1 and 0.07 eV at −2.", "The following capture's numbers are only for information, and aren't settled, since one of its two states isn't counted as stable. At a charge of −2 the defect can capture a hole from the valence-band top, which frees 2.49 eV. The atoms then move, by 3.6 amu^½ Å in mass-weighted distance, and give 0.60 eV to phonons, so the emission peaks at 1.89 eV. Of that relaxation, 0.25 eV is the correction for the cell's size, mostly for the ions' polarisation beyond it. The motion and its forces are only those within the cell. By the forces that set off that motion, the phonons' mean energy is 42 meV, and so the Huang–Rhys factor is 14. That makes the band 0.37 eV wide at half its height in the cold, and 0.45 eV at 300 K. The two states' parabolas cross 1.5 eV up, which is the classical barrier to capture without light. Any error in DD-RSH-CAM's gap passes into these energies. This capture is at the level (−1/−2), 2.49 eV above the valence-band top and 1.37 eV below the conduction-band bottom. That isn't among the levels above, since the state at a charge of −1 misses being stable by 0.31 eV where it comes nearest. In that state, with one unpaired electron and 64% of the atoms' spin on one Si and two Pb, it has 2 Ti at 2.37 to 2.77 Å and 4 Pb at 2.74 to 2.82 Å, where O had 2 Ti at 1.69 to 2.80 Å and 4 Pb at 2.84 Å.", "At a charge of +6 the correction for the cell's size is 1.2 eV. It takes the charge as a point, and hasn't been tested here at so high a charge, so what rests on that state is less sure than usual. No sure result came of the search for a distortion that traps an electron at a charge of +2, so a lower state at a charge of +1 may have been missed.", "These further numbers aren't settled. By DD-RSH-CAM's own states, at +6, +5, +4, +3, +2, +1, 0, −1 and −2, (+6/−2) lies 1.06 eV below the conduction-band bottom, (+2/+1) lies 0.09 eV inside the conduction band and (+6/+5) lies 1.43 eV inside the conduction band."]}, "run_times": ["HSE06 single point, with a search for lower states, in our DFT code, 2 runs (60 atoms): 396 to 667 s each on 8 vCPUs (AMD EPYC, Intel Xeon).", "HSE06 relaxation, with a search for lower states, in our DFT code, 11 runs (60 atoms): 192 to 1,916 s each on 8 vCPUs (AMD EPYC, Intel Xeon).", "HSE06 band edges of the host in our DFT code (5 atoms): 8 s on 16 vCPUs (AMD EPYC).", "HSE06 relaxation of the host's own cell in our DFT code (5 atoms): 46 s on 8 vCPUs (Intel Xeon).", "HSE06 band edges of the host in our DFT code (5 atoms): 23 s on 8 vCPUs (Intel Xeon).", "DD-RSH-CAM single point, with a search for lower states, in our DFT code, 2 runs (60 atoms): 433 to 715 s each on 8 vCPUs (AMD EPYC).", "DD-RSH-CAM relaxation, with a search for lower states, in our DFT code, 11 runs (60 atoms): 430 to 3,005 s each on 8 vCPUs (AMD EPYC, Intel Xeon).", "DD-RSH-CAM band edges of the host in our DFT code (5 atoms): 13 s on 16 vCPUs (AMD EPYC).", "DD-RSH-CAM relaxation of the host's own cell in our DFT code (5 atoms): 74 s on 8 vCPUs (Intel Xeon).", "DD-RSH-CAM band edges of the host in our DFT code (5 atoms): 29 s on 8 vCPUs (AMD EPYC).", "HSE06 single point of a reference in our DFT code, 2 runs (2 atoms): 10 to 11 s each on 8 vCPUs (AMD EPYC).", "r²SCAN single point, with a search for lower states, in our DFT code, 4 runs (60 atoms): 52 to 176 s each on 8 vCPUs (Intel Xeon).", "r²SCAN single point of a reference in our DFT code, 2 runs (2 atoms): 3 to 9 s each on 8 vCPUs (AMD EPYC)."]}